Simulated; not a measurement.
{"material": "amorphous Sn₀.₆Ta₀.₄O₂.₂ on GaN", "family": "amorphous insulators on GaN and silicon carbide", "design": {"channel": "GaN", "host": "Sn", "guest": "Ta", "share": 0.4, "nitrogen": 0}, "what": "one cell of amorphous Sn₀.₆Ta₀.₄O₂.₂", "formula": "Sn21Ta14O77", "method": "Quenched from the melt with the learned potential PET-MAD, which also gave the vibrations, and relaxed with its cell in r²SCAN (our DFT code). The gap with vibrations is from one snapshot, so its difference from the gap at rest is noisy. A gap is at Γ. It passes over one filled level for every 20 anions, and up to as many empty ones that are spread over fewer than ten atoms. The optical permittivity is from r²SCAN in VASP.", "check_against_measurements": {"summary": "Barriers for holes were compared with 18 photoemission values from three groups, mostly of simple oxides on GaN. A change of insulator within one group's values was 0.63 eV off, against 1.03 eV for predicting no change, but among the metal oxides alone it was hardly better than predicting no change. Barriers for electrons failed the same check (1.6 eV off, no better than no change), and oxynitrides, the interface's own dipole and the other properties are unchecked.", "properties": {"barrier for holes": {"bar": "missed, with an error in a change of 0.63 eV, where 0.5 was allowed and predicting no change gives 1.03", "least_change_taken_as_resolved": "0.65 eV"}}, "failed": {"barrier for electrons": "an error in a change of 1.63 eV, against a bar of 0.50 and 1.60 for predicting no change"}}, "known_limit": "Against 12 measured cases on GaN and SiC, ten of this method's conduction edges were within about 0.8 eV, as often high as low. MgO's was about 3 eV too low, and that of an oxide of Al and Ti 1.5 eV too high. So a change in the barrier for electrons between insulators was no better than predicting none.", "caveats": ["By our own rule, a cell is partly crystallised if its cations' strongest Bragg peak is over half a perfect crystal's. Glassy ones have 0.15 to 0.4 of it, and some lie between.", "The hybrid's gaps of these glasses can miss those of real films by about 2 eV either way. Silica's is 9.9 eV against a measured 8.9 (Afanas'ev and Stesmans, 2000), and MgO's barriers on GaN are 2.3 eV for holes and 0.1 for electrons, against a measured 1.2 and 2.8 (Supardan and colleagues, 2019)."], "quench_ps": 14.1, "partly_crystallised": false, "density_g_cm3": 6.237, "optical_permittivity_zz": 3.765, "gap_ev": {"r2scan": 2.861, "hse06": 3.91, "dielectric_dependent_pbe0": 4.806, "dielectric_dependent_pbe0_with_vibrations": 4.631}, "cations": {"Sn": {"anions_around": 5.333, "median_bond_angstrom": 2.026}, "Ta": {"anions_around": 5.357, "median_bond_angstrom": 1.926}}, "largest_force_left_ev_angstrom": 0.052, "structure_from_learned_potential": {"lattice_angstrom": [[11.869, 0.0, 0.0], [0.0, 11.869, 0.0], [0.0, 0.0, 11.869]], "sites_fractional": [["O", 0.3211, 0.5649, 0.2997], ["O", 0.7992, 0.7888, 0.945], ["O", 0.0365, 0.9781, 0.6838], ["Ta", 0.9282, 0.8689, 0.9909], ["Sn", 0.2291, 0.1215, 0.4297], ["O", 0.8376, 0.5719, 0.7572], ["O", 0.3485, 0.7429, 0.4511], ["Sn", 0.3729, 0.7339, 0.9385], ["Sn", 0.8328, 0.1329, 0.1561], ["O", 0.5948, 0.9282, 0.3626], ["Sn", 0.0561, 0.3248, 0.2445], ["O", 0.5328, 0.4667, 0.8109], ["O", 0.4152, 0.79, 0.2336], ["Sn", 0.1704, 0.148, 0.1254], ["Sn", 0.2575, 0.4944, 0.7469], ["Sn", 0.8118, 0.2605, 0.6908], ["O", 0.3654, 0.0391, 0.7817], ["O", 0.3411, 0.6503, 0.7902], ["Sn", 0.6358, 0.8194, 0.9047], ["O", 0.6602, 0.5415, 0.6189], ["O", 0.0029, 0.1874, 0.1437], ["O", 0.1478, 0.6497, 0.4591], ["Ta", 0.5615, 0.3124, 0.7933], ["Ta", 0.439, 0.6687, 0.3234], ["O", 0.0303, 0.8509, 0.463], ["O", 0.6029, 0.1703, 0.416], ["O", 0.9168, 0.2934, 0.3403], ["Sn", 0.7513, 0.9052, 0.249], ["O", 0.6441, 0.4517, 0.1349], ["O", 0.3272, 0.6122, 0.0377], ["O", 0.5849, 0.2697, 0.9539], ["O", 0.9457, 0.425, 0.1623], ["O", 0.1475, 0.5423, 0.1424], ["O", 0.8627, 0.9556, 0.1163], ["O", 0.0598, 0.981, 0.9488], ["Ta", 0.1816, 0.8098, 0.4396], ["Ta", 0.288, 0.8953, 0.1995], ["O", 0.4858, 0.8222, 0.6187], ["O", 0.1982, 0.7733, 0.2808], ["O", 0.211, 0.3462, 0.6928], ["O", 0.8075, 0.1671, 0.9957], ["Sn", 0.9212, 0.1559, 0.438], ["O", 0.5394, 0.716, 0.0053], ["O", 0.2435, 0.9563, 0.3941], ["O", 0.6297, 0.7027, 0.7829], ["O", 0.1816, 0.326, 0.1158], ["O", 0.3948, 0.0066, 0.2162], ["Ta", 0.9745, 0.6243, 0.8121], ["O", 0.332, 0.5411, 0.6027], ["O", 0.9862, 0.7623, 0.0869], ["O", 0.9814, 0.734, 0.6626], ["O", 0.1281, 0.4273, 0.3548], ["O", 0.4169, 0.3981, 0.0851], ["O", 0.7186, 0.3805, 0.7712], ["O", 0.4603, 0.848, 0.8508], ["Sn", 0.5324, 0.0764, 0.2861], ["Sn", 0.6313, 0.8196, 0.4854], ["O", 0.7484, 0.8214, 0.6016], ["Sn", 0.278, 0.2031, 0.7349], ["O", 0.5585, 0.6801, 0.4354], ["O", 0.0075, 0.6265, 0.2824], ["Ta", 0.1534, 0.5769, 0.3192], ["O", 0.164, 0.1197, 0.8207], ["O", 0.5429, 0.6067, 0.2175], ["O", 0.3959, 0.1491, 0.3904], ["O", 0.2323, 0.8467, 0.8323], ["O", 0.1757, 0.1978, 0.2892], ["O", 0.6938, 0.5689, 0.9539], ["O", 0.7864, 0.815, 0.3856], ["O", 0.2244, 0.8091, 0.6077], ["Sn", 0.973, 0.5959, 0.1221], ["Ta", 0.6775, 0.5535, 0.7963], ["Sn", 0.9969, 0.0758, 0.8118], ["Ta", 0.2699, 0.4652, 0.0588], ["O", 0.1046, 0.5656, 0.752], ["O", 0.4128, 0.2623, 0.8095], ["Sn", 0.2406, 0.9892, 0.9169], ["Ta", 0.4927, 0.1778, 0.5244], ["O", 0.7202, 0.4543, 0.3777], ["Sn", 0.7172, 0.071, 0.8983], ["O", 0.677, 0.176, 0.771], ["Sn", 0.7902, 0.4169, 0.2315], ["O", 0.675, 0.0459, 0.1962], ["O", 0.3054, 0.8635, 0.0372], ["O", 0.8619, 0.0584, 0.3135], ["Sn", 0.8914, 0.7776, 0.5233], ["O", 0.0766, 0.1401, 0.4952], ["O", 0.8691, 0.6156, 0.4924], ["Sn", 0.3635, 0.7015, 0.6174], ["O", 0.0128, 0.7758, 0.8646], ["O", 0.9723, 0.5658, 0.9563], ["O", 0.6336, 0.9548, 0.7751], ["O", 0.7297, 0.2691, 0.1833], ["O", 0.1617, 0.9855, 0.1693], ["O", 0.6323, 0.9632, 0.9898], ["O", 0.803, 0.5833, 0.1648], ["Ta", 0.4866, 0.9477, 0.7251], ["O", 0.5388, 0.2912, 0.6253], ["O", 0.5056, 0.2122, 0.1913], ["O", 0.2443, 0.4425, 0.9096], ["Ta", 0.6529, 0.6312, 0.107], ["Ta", 0.557, 0.3226, 0.099], ["Sn", 0.1023, 0.8351, 0.7248], ["O", 0.8242, 0.1444, 0.5695], ["O", 0.9426, 0.227, 0.784], ["O", 0.6936, 0.7752, 0.1583], ["O", 0.2851, 0.1163, 0.0124], ["O", 0.3191, 0.1637, 0.5759], ["O", 0.8611, 0.9855, 0.8616], ["O", 0.8529, 0.3805, 0.5792], ["O", 0.5191, 0.0425, 0.5959], ["Ta", 0.7712, 0.4998, 0.5201]]}, "structure_after_r2scan": {"lattice_angstrom": [[11.44, 0.11, 0.085], [0.11, 12.169, 0.124], [0.085, 0.124, 11.972]], "sites_fractional": [["O", 0.3185, 0.572, 0.3081], ["O", 0.8011, 0.7825, 0.9528], ["O", 0.0477, 0.9804, 0.6886], ["Ta", 0.9339, 0.8633, 0.9945], ["Sn", 0.2237, 0.1261, 0.4363], ["O", 0.8397, 0.5631, 0.7612], ["O", 0.351, 0.7448, 0.4501], ["Sn", 0.365, 0.7364, 0.9289], ["Sn", 0.8351, 0.1283, 0.1575], ["O", 0.589, 0.9298, 0.3582], ["Sn", 0.0614, 0.3269, 0.2428], ["O", 0.5212, 0.4624, 0.8053], ["O", 0.4204, 0.7912, 0.2314], ["Sn", 0.1763, 0.1491, 0.1268], ["Sn", 0.2707, 0.4961, 0.7483], ["Sn", 0.8083, 0.2619, 0.6894], ["O", 0.3675, 0.0349, 0.7784], ["O", 0.347, 0.6513, 0.7849], ["Sn", 0.6362, 0.8158, 0.9024], ["O", 0.6535, 0.5412, 0.6197], ["O", 0.0041, 0.1934, 0.142], ["O", 0.1422, 0.6561, 0.4572], ["Ta", 0.5572, 0.3101, 0.7969], ["Ta", 0.442, 0.6711, 0.3217], ["O", 0.0259, 0.8547, 0.4686], ["O", 0.6065, 0.172, 0.4123], ["O", 0.9109, 0.3035, 0.3371], ["Sn", 0.7395, 0.8952, 0.2389], ["O", 0.6484, 0.4506, 0.1389], ["O", 0.3137, 0.6163, 0.0267], ["O", 0.5843, 0.276, 0.9571], ["O", 0.9486, 0.4268, 0.1595], ["O", 0.1512, 0.5359, 0.1524], ["O", 0.8651, 0.9465, 0.1204], ["O", 0.0627, 0.9761, 0.9491], ["Ta", 0.1842, 0.8172, 0.4401], ["Ta", 0.2928, 0.8978, 0.1878], ["O", 0.4889, 0.8229, 0.6116], ["O", 0.1991, 0.7966, 0.2825], ["O", 0.2116, 0.3571, 0.6933], ["O", 0.8093, 0.1525, 0.9968], ["Sn", 0.9088, 0.1677, 0.4361], ["O", 0.5349, 0.7143, 0.0011], ["O", 0.2372, 0.9645, 0.4291], ["O", 0.6355, 0.6988, 0.784], ["O", 0.1899, 0.3255, 0.1153], ["O", 0.3948, 0.007, 0.2196], ["Ta", 0.9761, 0.6258, 0.813], ["O", 0.344, 0.5421, 0.6017], ["O", 0.9985, 0.758, 0.0872], ["O", 0.9747, 0.7362, 0.6679], ["O", 0.1238, 0.4228, 0.3618], ["O", 0.4239, 0.4088, 0.0904], ["O", 0.7176, 0.3785, 0.7726], ["O", 0.4637, 0.8429, 0.8416], ["Sn", 0.5299, 0.0816, 0.2884], ["Sn", 0.6281, 0.8216, 0.4788], ["O", 0.7449, 0.8215, 0.5953], ["Sn", 0.2693, 0.2118, 0.7335], ["O", 0.5686, 0.6805, 0.4269], ["O", 0.0039, 0.6263, 0.2823], ["Ta", 0.1484, 0.5701, 0.3307], ["O", 0.1617, 0.1244, 0.8252], ["O", 0.5335, 0.5997, 0.2103], ["O", 0.3955, 0.1474, 0.3946], ["O", 0.2357, 0.8468, 0.8343], ["O", 0.1776, 0.1973, 0.2897], ["O", 0.6845, 0.5583, 0.952], ["O", 0.7869, 0.8153, 0.3789], ["O", 0.2238, 0.8002, 0.6105], ["Sn", 0.9775, 0.5951, 0.1222], ["Ta", 0.6728, 0.5493, 0.7953], ["Sn", 0.9939, 0.071, 0.814], ["Ta", 0.2737, 0.4672, 0.0563], ["O", 0.113, 0.5716, 0.7536], ["O", 0.4069, 0.2544, 0.8145], ["Sn", 0.2466, 0.9915, 0.911], ["Ta", 0.4962, 0.1776, 0.5268], ["O", 0.7164, 0.4587, 0.3766], ["Sn", 0.712, 0.0642, 0.9017], ["O", 0.6747, 0.1757, 0.78], ["Sn", 0.7916, 0.413, 0.2344], ["O", 0.6742, 0.0442, 0.1939], ["O", 0.3117, 0.8678, 0.0308], ["O", 0.8672, 0.0696, 0.3149], ["Sn", 0.8912, 0.7704, 0.5207], ["O", 0.0674, 0.158, 0.4985], ["O", 0.8704, 0.6127, 0.4943], ["Sn", 0.3688, 0.6994, 0.6153], ["O", 0.0153, 0.7734, 0.866], ["O", 0.9797, 0.5692, 0.9578], ["O", 0.6386, 0.9551, 0.7736], ["O", 0.7307, 0.2685, 0.1802], ["O", 0.1607, 0.9914, 0.1739], ["O", 0.6243, 0.9546, 0.989], ["O", 0.8031, 0.5844, 0.1604], ["Ta", 0.4904, 0.9451, 0.7183], ["O", 0.5423, 0.2844, 0.6288], ["O", 0.4997, 0.2123, 0.1884], ["O", 0.2547, 0.4401, 0.9082], ["Ta", 0.6494, 0.6266, 0.1024], ["Ta", 0.5651, 0.321, 0.1029], ["Sn", 0.1013, 0.8333, 0.7261], ["O", 0.8096, 0.1525, 0.5686], ["O", 0.9423, 0.2194, 0.7785], ["O", 0.6818, 0.7687, 0.1576], ["O", 0.2902, 0.1099, 0.0113], ["O", 0.3177, 0.1719, 0.5784], ["O", 0.8591, 0.9774, 0.8632], ["O", 0.8484, 0.3795, 0.5751], ["O", 0.5252, 0.0408, 0.5905], ["Ta", 0.767, 0.5006, 0.518]]}, "run_times": ["r²SCAN and HSE06 on the channel's crystal in our DFT code (4 atoms): 11 s on 16 vCPUs (Intel Xeon).", "melt, quench and vibrations of the glass with PET-MAD, 6 runs (112 atoms): 1,865 to 2,452 s each on 4 vCPUs (AMD EPYC).", "r²SCAN relaxation of the glass in our DFT code, 6 runs (112 atoms): 153 to 952 s each on 16 vCPUs (AMD EPYC, Intel Xeon).", "levels of the glass in our DFT code, once with HSE06 and twice with dielectric-dependent PBE0, 6 runs (112 atoms): 381 to 1,181 s each on 16 vCPUs (AMD EPYC, Intel Xeon).", "melt and quench of the insulator on the channel with PET-MAD, 10 runs (289 atoms): 786 to 1,802 s each on 16 vCPUs (AMD EPYC, Intel Xeon).", "r²SCAN relaxation of the stack in our DFT code, 10 runs (379 atoms): 416 to 886 s each on 16 vCPUs (AMD EPYC, Intel Xeon)."]}